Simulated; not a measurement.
{"formula": "Pd6Au3Al", "space_group": "P2_1/m", "property": "Bader charges", "method": {"name": "r²SCAN, with Bader's analysis of the density", "program": "our DFT code", "known_error": "In our tests on over 100 crystals, our DFT code's and VASP's mean charges of an element differed by 0.01 e in the median, and by about 0.3 e at most, in perchlorates, where our DFT code's match a calculation with all the electrons."}, "notes": ["Sites are numbered by element in the order of the structure's list, and are given only where an element's atoms differ by 0.05 e or more.", "A Bader charge is not an oxidation state: in a salt it's usually smaller, and in an alloy it also counts how the atoms share the space.", "Our own script averages the atoms' charges, and gives any maximum of the density on a bond between two like atoms of a non-metal or metalloid to those atoms.", "Electrons between the atoms, as in an electride, count as an atom's unless the density has a maximum there.", "The values leave out spin–orbit coupling."], "structure": {"cell": {"a": 8.529, "b": 4.073, "c": 8.965, "beta": 94.15}, "sites": [["Pd", "2e", 0.0456, 0.25, 0.3899], ["Pd", "2e", 0.154, 0.25, 0.6908], ["Pd", "2e", 0.2151, 0.25, 0.9904], ["Pd", "2e", 0.4509, 0.25, 0.5991], ["Pd", "2e", 0.6578, 0.25, 0.1995], ["Pd", "2e", 0.8792, 0.25, 0.8265], ["Au", "2e", 0.3438, 0.25, 0.2898], ["Au", "2e", 0.5537, 0.25, 0.9034], ["Au", "2e", 0.7533, 0.25, 0.5076], ["Al", "2e", 0.9382, 0.25, 0.1202]], "relaxed_in": "r²SCAN", "starting_structure": "a calculated one from the Alexandria database"}, "values": {"mean_charges_e": {"Pd": -0.27, "Au": -0.12, "Al": 1.97}, "charges_of_unlike_sites_e": {"Pd1": -0.22, "Pd2": -0.15, "Pd3": -0.54, "Pd4": 0.05, "Pd5": -0.19, "Pd6": -0.57}, "mean_basin_volumes_Å3": {"Pd": 16.1, "Au": 17.6, "Al": 5.9}}, "ground_state": {"method": "r²SCAN", "program": "our DFT code", "energy_above_hull_meV_per_atom": 1, "magnetic_order": "none"}, "run_times": {"this_property": ["Our DFT code, r²SCAN single point with Bader charges (20 atoms, 300 k-points): 54 s on 16 vCPUs (Intel Xeon)."]}}